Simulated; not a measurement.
{"formula": "Fe3Ni2", "space_group": "R-3m", "property": "magnetocrystalline anisotropy and orbital moments", "method": {"name": "r²SCAN with spin–orbit coupling, in the projected form, by second variation, summed by tetrahedra", "program": "dft", "known_error": "On 20 ferromagnetic metals in our tests, given their measured structures and orders, it had the measured easy direction for 16 and the anisotropy constant within a factor of two for 10, but another order can reverse its sign. r²SCAN has no unique form for spins that can tilt. On 60 random magnets with small cells, in the DFT code but with smearing, older PAW data and coarser k-meshes, the spin–orbit part in its multicollinear form, which we trust less, differed from the projected form's by a median of 21%, and had the other sign for 6. In the projected form, second variation came within 10% of self-consistent runs for 56 of the 58 of those that had both."}, "notes": ["The anisotropy is for 0 K, and includes the dipolar energy. We haven't tested the orbital moments against measurements.", "An element's sites are numbered as they come in the structure.", "The remaining notes are on the crystal's structure and ground state.", "r²SCAN puts the magnetic metals Cr, Fe and Co too low in energy beside many of their compounds, so one that has been made can seem unstable, most of all where that element is among its competing phases.", "r²SCAN can give a metal moments that are too large, or that the real one lacks, and can choose the wrong order."], "caution": "The crystal's structure or ground state is in some doubt; see the notes after the results.", "values": {"anisotropy_constant_MJ_per_m3": -1.3, "anisotropy_energy_meV_per_magnetic_atom": -0.092, "easy_plane_at_right_angles_to": "c", "direction_is_clear_of_the_k_point_error": true, "field_that_turns_it_out_of_the_plane_T": 1.6, "spin_magnetisation_T": 2.02, "orbital_moments_μB": {"spins along c": {"Fe1": 0.055, "Fe2": 0.053, "Ni": 0.052}, "spins along a": {"Fe1": 0.052, "Fe2": 0.054, "Ni": 0.053}}}, "measured": ["Measured on Ni0.4Fe0.6 (alloy, Fm-3m): magnetic anisotropy constant 0.001 MJ/m³ (single crystal, 298 K, nominal composition).", "Measured on Fe0.6Ni0.4 (alloy, L1_0, P4/mmm): saturation magnetisation 1.847 T (film, partially ordered, alternate monolayer deposition).", "Measured on Fe0.6Ni0.4 (alloy, L1_0, P4/mmm): saturation magnetisation 1.847 T (film)."], "structure": {"cell": {"a": 2.53, "c": 30.892}, "sites": [["Fe", "3a", 0, 0, 0], ["Fe", "6c", 0, 0, 0.2013], ["Ni", "6c", 0, 0, 0.3995]], "relaxed_in": "r²SCAN", "starting_structure": "a calculated one from the Alexandria database"}, "ground_state": {"method": "r²SCAN", "program": "dft", "energy_above_hull_meV_per_atom": 105, "magnetic_order": "ferromagnetic"}, "notes_on_the_results": {"notes": ["Spin–orbit coupling is added to the collinear state by second variation. In r²SCAN the spin moments within atomic spheres are Fe1 2.94, Fe2 2.90, Ni 0.80 μB. The magnetic atoms are taken to be those of Fe1, Fe2 and Ni.", "The spins lie in the plane at right angles to c. Along c they cost 0.092 meV per magnetic atom more, so K = −1.30 MJ/m³, to within about 0.05 from the k-points and how they are summed.", "In meV per magnetic atom, the energy along a less that along c is made of −0.065 from spin–orbit coupling in second variation with smearing, +0.000 from removing the smearing and −0.026 from the dipolar fields between the atoms (without a sample's shape). Half the change in each element's spin–orbit energy is Fe −0.014, Ni −0.048. That splits what two elements cause together equally between them, and would add up to the first part if second order were exact.", "Orbital moments are means over a site's atoms, projected on orthogonalised (Löwdin) atomic orbitals, in second variation, and positive where parallel to the atom's spin.", "As a magnet it has no easy axis, and so no magnetic hardness.", "The dipolar part is summed over the spin density of the run without spin–orbit coupling. It leaves out each atom's field on itself, taking an atom to be all the points that lie nearest to it.", "In its projected form, r²SCAN sees the spin density only along the direction that is being tested, so a tilt of the spins away from that direction has no exchange field.", "The finest k-mesh has 5,400 points. The directions' energies are summed on it by tetrahedra, which have no smearing but converge more slowly with the k-mesh. The density, the spin and orbital moments and the elements' shares have a Gaussian smearing of 0.1 eV. The PAW data and the cutoff, of 561 eV, are the defaults of the DFT code.", "The remaining notes are on the crystal's structure and ground state.", "Another structure of this formula, one from the Materials Project in space group P4/mmm, lies 87 meV per atom below the crystal."]}, "run_times": {"this_property": ["r²SCAN single point (5 atoms, 675 k-points, spin-polarised): 17 s on 4 vCPUs (Intel Xeon).", "NumPy and SciPy, dipolar sum over the spin density: 2 s on 4 vCPUs (Intel Xeon).", "r²SCAN single point with force-theorem magnetic anisotropy, continued from the converged state (5 atoms, 675 k-points, 5,400-point k-mesh for the non-self-consistent bands, spin-polarised): 2.4 min on 4 vCPUs (Intel Xeon).", "Together these used 11 vCPU-minutes."]}}